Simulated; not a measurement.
{"formula": "ZnAs2", "space_group": "P4_32_12", "property": "point defect", "of": {"defect": "Se on As's site", "site": ["As", "8b", 0.004, 0.9796, 0.8736]}, "method": {"name": "HSE06 supercell at one k-point, with the atoms held where r²SCAN left them after a search in PBEsol, and corrected for its size", "program": "VASP 6.6.1, with our DFT code for the band gap and the permittivities, and pydefect 0.10.1 for the correction"}, "notes": ["Only the nearest neighbours are listed, so longer bonds may be left out.", "The remaining notes are on the crystal's structure and ground state.", "The gap in r²SCAN is typically 20 to 30% too narrow, by our tests."], "caution": "Some of these results are doubtful; see the notes after them.", "values": {"host_band_gap_eV": 1.73, "stable_charges": [1, 0, -1], "transition_levels": [{"charges": "+1/0", "above_valence_band_eV": 1.37, "below_conduction_band_eV": 0.36}, {"charges": "0/-1", "above_valence_band_eV": 1.37, "below_conduction_band_eV": 0.36}]}, "structure": {"cell": {"a": 5.378, "c": 19.338}, "sites": [["Zn", "8b", 0.14, 0.3498, 0.1983], ["As", "8b", 0.004, 0.9796, 0.8736], ["As", "8b", 0.1728, 0.6886, 0.4455]], "relaxed_in": "r²SCAN", "starting_structure": "a guess, made by putting other elements into another crystal's structure, and relaxing or resizing it with learned potentials"}, "ground_state": {"method": "r²SCAN", "program": "our DFT code", "energy_above_hull_meV_per_atom": 0, "magnetic_order": "none"}, "notes_on_the_results": {"notes": ["Charges from +1 to −1 were calculated, in a supercell of 96 atoms whose images lie 10.8 Å apart. There, at one mean-value k-point, away from Γ, VASP relaxed 13 defect structures with PBEsol, and then, with r²SCAN, the best at each charge that the defect held. A relaxation stops, often at its first step in the second functional, once it is predicted to gain under 4 meV more in the first or 8 meV in the second, and that gain is counted. One that runs out of steps may have up to 50 meV left. The size correction (after Kumagai and Oba) uses a static permittivity of 11.2 to 12.0 by axis. Of two sites it is on the one that is lowest at a charge of +1, by 0.12 eV in PBEsol. Its other charges were started only there, and on another site its levels may differ.", "VASP then ran HSE06 on three of the defect's structures and on the perfect cell, with the atoms held. Those are the states that were stable in r²SCAN or might become so, and the hybrid hasn't tested any other charge. The valence-band top is the perfect cell's highest level, moved by r²SCAN's step from its k-point to the true top, and the gap of 1.7 eV is HSE06's by our DFT code.", "As the Fermi level rises through the gap, the defect's charge goes from +1 to 0, then −1. (+1/0) lies 1.37 eV above the valence-band top and 0.36 eV below the conduction-band bottom. (0/−1) lies 1.37 eV above the valence-band top and 0.36 eV below the conduction-band bottom.", "Counting from the valence-band top, the study from r²SCAN's energies, in the same gap, has (+1/0) at 1.19 eV; (0/−1) at 1.31 eV. Not all of that study's levels are settled.", "At a charge of +1, it has 2 As at 2.43 to 2.52 Å and 2 Zn at 2.57 to 2.63 Å, where As had 2 As at 2.40 to 2.45 Å and 2 Zn at 2.47 Å. At a charge of 0, with one unpaired electron and 50% of the atoms' spin on one As and one Se, it has 2 As at 2.51 to 2.57 Å and 2 Zn at 2.53 to 2.58 Å, where As had 2 As at 2.40 to 2.45 Å and 2 Zn at 2.47 Å. At a charge of −1, it has 1 As at 2.41 Å and 2 Zn at 2.47 Å, where As had 2 As at 2.40 to 2.45 Å and 2 Zn at 2.47 Å (of which 1 As is now 3.46 Å away), and one As atom has moved 1.1 Å away from the defect's site.", "The charge 0 is stable by only 0.01 eV, which is within this method's error, so it may not be stable at all.", "Another form of this crystal is 4 meV per atom lower, so this one may be unstable to a distortion that this supercell can't hold."], "on_the_method": {"known_error": "Twenty donors' levels were 0.13 eV from measured ones on average, but the eight deeper than 0.1 eV were 0.3 off and the worst 1.2."}}, "run_times": {"this_property": ["Our DFT code, r²SCAN single point (24 atoms, 18 k-points): 18 s on 4 vCPUs (AMD EPYC).", "Our DFT code, HSE06 single point with band energies (24 atoms, 36 k-points, bands at 2 k-points): 3.9 min on 32 vCPUs (AMD EPYC).", "Our DFT code, r²SCAN single point with band energies (24 atoms, 36 k-points, bands at 4 k-points): 36 s on 4 vCPUs (AMD EPYC).", "Our DFT code, r²SCAN DFPT Γ-point phonons, permittivity and Born charges with their ground state (24 atoms, 50 k-points, 144-point k-mesh for the density and further k-points of its own for the field's response): 5.0 min on 16 vCPUs (AMD EPYC).", "pydefect, finite-size charge corrections, 15 runs: 2 to 3 s each on 4 vCPUs, summing to 35 s.", "Its runs, timed or not, include those on the perfect crystal, and the semilocal search for the defect's structures."]}}